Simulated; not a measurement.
{"material": "NiAs on InGaP₂(001)", "family": "semiconductors under one contact", "design": {"semiconductor": "InGaP2", "face": "(001)", "contact": "NiAs"}, "name": "NiAs on InGaP₂(001)", "semiconductor": "InGaP2", "semiconductor_face": "(001)", "contact": "NiAs", "contact_structure": "NiAs type", "contact_space_group": "P6_3/mmc", "spin": "none, so any magnetic order is left out", "terminating_element": null, "segregated_element": null, "method": "Periodic cells of alternating semiconductor and contact, each with two interfaces and its own orientation of the contact, which takes the strain. The learned potential PET-MAD chose each cell's endings and arrangement. Our DFT code then relaxed all but the semiconductor's middle in r²SCAN (PAW, 480 eV). A barrier joins r²SCAN's Fermi level to the bulk's HSE06 band edges through the electrostatic potential in that middle, with spin–orbit coupling in the valence edge. It and the interface energy are means of the cell's two interfaces. The interface energy is against the bulk semiconductor and the strained contact, whose strain energy is the learned potential's, at the chemical potentials given, which are in the middle of any range that is left free, and against the pure element for any added atoms. That with no reservoir has each cell at the potentials that favour it least, of those that the two crystals allow with the difference between the two mixed elements held as given. A relaxation has settled once its forces are under 0.12 eV/Å and the next step promises under 0.03 eV, or once they are under 0.35 eV/Å and two steps have gained under 0.03 eV.", "check_against_measurements": {"summary": "The calculated electron barriers were compared with 84 published values, for cleanly laid metals and a few silicides on 16 semiconductors, and their difference between two semiconductors under one contact was 0.42 eV off (root mean square), or 0.38 eV without two partly finished cases. Diamond, SiC, GaN and ZnO were then set aside, as their barriers had been 0.6 to 1.2 eV off in separate checks of changing the contact, and on the other eleven it was 0.30 eV off, against 0.58 eV for predicting none, with barriers that were 0.16 eV too low on average, and nearly 0.4 eV on ZnS, ZnTe and CdTe. The difference between two contacts on one III–V crystal was worse than predicting none, and so was that between two nitrides or other such compounds on Si or Ge. On Ge, counting a later comparison, six of the seven contacts that were calculated under 0.35 eV measure 0.49 to 0.60. The ordered alloys, InAs, GaSb, AlSb, AlP, BP, BAs, BeTe, CdSe, the polar faces of CdS, compound contacts on any of these but Si and Ge, hole barriers, interface energies and the effect of changing the face are unchecked.", "properties": {"electron barrier": {"bar": "missed, with an error in a change of 0.42 eV, against a bar of 0.40 and 1.50 for predicting no change, once two partly finished cases are counted", "least_change_taken_as_resolved": "0.45 eV"}}, "failed": {"a barrier's change between two contacts on one III–V crystal": "an error in a change of 0.22 eV, against a bar of 0.40 and 0.17 for predicting no change", "a barrier's change between two nitrides or other such compounds on Si or Ge": "an error in a change of 0.36 eV, against a bar of 0.40 and 0.26 for predicting no change"}}, "notes": ["with one cell, the barrier is that of the arrangement found, and another search could give a different one", "arsenic's chemical potential is against its layers as r²SCAN relaxed them, which lie much further apart than in grey arsenic", "every interface is clean and at 0 K; the search lets the outer 3 to 4 Å of each crystal mix, which for a reactive metal can take up most or all of the contact, as that may be only 11 Å thick", "the search is short and can miss the lowest arrangement, and the barriers have no image lowering or band bending", "the k-mesh is shifted to leave out the zone's centre, so states at a band's very edge aren't sampled; a negative barrier means that the Fermi level lies in the band, and its size is rough", "VASP supplied the band edges' small steps from the k-mesh to the true extrema, and the spin–orbit shift", "the two mixed elements' chemical potentials differ as the energies of formation of InP and GaP do, or as nearly as the contact allows", "InGaP₂ is an ordered crystal, which stands for the alloy with equal parts"], "caution": "Some of these results are doubtful; see the notes after them.", "electron_barrier_eV": 0.85, "hole_barrier_eV": 0.88, "hse06_band_gap_eV": 1.73, "interface_energy_J_per_m2": 0.8, "interface_energy_with_no_reservoir_J_per_m2": 1.08, "values_are": "means over the cells", "cells_without_a_result": 0, "barrier_standard_error_eV": 0.14, "barrier_standard_error_is": "from the 0.14 eV by which such a contact's cells usually scatter", "chemical_potentials_against_the_elements_eV": {"In": -0.35, "Ga": -0.64, "P": -0.35, "Ni": -0.29, "As": -0.29}, "cells": [{"contact_face": "(10-11)", "contact_strains_percent": [4.8, -4.2], "area_angstrom2": 64.1, "formula": "As36Ga16In20Ni33P32", "electron_barrier_eV": 0.85, "hole_barrier_eV": 0.88, "interface_energy_J_per_m2": 0.8, "k_mesh": [4, 4, 1], "largest_force_eV_per_angstrom": 0.059, "relaxation_settled": true, "thickest_mixed_layer_angstrom": 0.0, "contact_atoms": 69, "contact_atoms_over_3.6_angstrom_from_the_semiconductors": 51, "structure_from_the_learned_potential": {"lattice_angstrom": [[8.004, 0.0, 0.0], [0.0, 8.004, 0.0], [-2.318, 0.015, 40.626]], "species": ["As", "As", "As", "Ni", "Ni", "Ni", "As", "As", "As", "Ni", "Ni", "Ni", "As", "Ni", "Ni", "As", "As", "As", "Ni", "As", "As", "In", "In", "In", "In", "P", "P", "P", "P", "Ga", "Ga", "Ga", "Ga", "P", "P", "P", "P", "In", "In", "In", "In", "P", "P", "P", "P", "Ga", "Ga", "Ga", "Ga", "P", "P", "P", "P", "In", "In", "In", "In", "P", "P", "P", "P", "Ga", "Ga", "Ga", "Ga", "P", "P", "P", "P", "In", "In", "In", "In", "P", "P", "P", "P", "Ga", "Ga", "Ga", "Ga", "P", "P", "P", "P", "In", "In", "In", "In", "As", "As", "As", "Ni", "Ni", "As", "As", "Ni", "As", "Ni", "Ni", "Ni", "As", "As", "As", "Ni", "Ni", "Ni", "As", "As", "As", "Ni", "Ni", "Ni", "As", "As", "As", "Ni", "Ni", "Ni", "As", "As", "As", "Ni", "Ni", "Ni", "As", "As", "As", "Ni", "Ni", "Ni", "As", "As", "As", "Ni", "Ni", "Ni"], "cartesian_positions_angstrom": [[6.797, 7.338, -15.014], [4.077, 1.984, -14.974], [1.359, 4.619, -14.913], [3.783, 4.476, -14.812], [6.523, 1.743, -14.757], [1.238, 7.015, -14.756], [3.639, 6.874, -14.731], [0.952, 1.494, -14.677], [6.188, 4.113, -14.466], [2.448, 2.931, -13.479], [5.043, 0.304, -13.496], [7.62, 5.694, -13.424], [3.974, 4.42, -12.396], [3.485, 6.726, -12.374], [0.893, 1.46, -12.295], [1.153, 7.183, -12.311], [6.592, 1.604, -12.258], [5.881, 6.589, -12.049], [6.288, 4.036, -12.03], [3.241, 1.102, -12.006], [0.71, 3.83, -11.933], [2.123, 5.644, -10.166], [1.862, 2.185, -9.859], [5.922, 2.539, -9.839], [6.118, 5.544, -9.676], [3.932, 2.069, -8.349], [0.19, 5.988, -8.367], [3.986, 5.96, -8.374], [7.903, 2.012, -8.293], [0.004, -0.022, -7.04], [0.043, 4.02, -7.001], [3.986, 8.003, -7.091], [3.983, 4.024, -6.975], [5.988, -0.014, -5.75], [6.018, 4.011, -5.719], [2.009, 8.009, -5.732], [2.008, 4.001, -5.68], [6.003, 6.003, -4.164], [6.003, 2.001, -4.164], [2.001, 6.003, -4.164], [2.001, 2.001, -4.164], [8.004, 6.003, -2.616], [0.0, 2.001, -2.616], [4.002, 6.003, -2.616], [4.002, 2.001, -2.616], [0.0, 0.0, -1.308], [0.0, 4.002, -1.308], [4.002, 8.004, -1.308], [4.002, 4.002, -1.308], [6.003, 0.0, 0.0], [6.003, 4.002, 0.0], [2.001, 8.004, 0.0], [2.001, 4.002, 0.0], [6.003, 6.003, 1.549], [6.003, 2.001, 1.549], [2.001, 6.003, 1.549], [2.001, 2.001, 1.549], [8.004, 6.003, 3.098], [0.0, 2.001, 3.098], [4.002, 6.003, 3.098], [4.002, 2.001, 3.098], [0.0, 0.0, 4.406], [0.0, 4.002, 4.406], [4.002, 8.004, 4.406], [4.002, 4.002, 4.406], [6.0, 0.004, 5.706], [5.996, 4.003, 5.716], [2.007, 7.981, 5.705], [2.009, 4.0, 5.717], [2.016, 1.98, 7.239], [6.0, 6.014, 7.255], [5.98, 2.0, 7.264], [2.005, 5.996, 7.278], [0.008, 1.983, 8.762], [7.994, 5.994, 8.808], [4.015, 6.015, 8.836], [3.985, 1.976, 8.842], [0.009, 3.96, 10.074], [7.995, 0.013, 10.08], [4.001, 4.003, 10.117], [3.993, 7.991, 10.186], [6.019, 3.832, 11.387], [1.992, 4.141, 11.4], [1.937, 0.025, 11.465], [6.041, 7.958, 11.472], [6.483, 5.836, 12.81], [1.948, 2.134, 12.899], [1.496, 6.083, 13.095], [6.264, 1.898, 13.119], [0.077, 2.91, 14.981], [2.74, 0.209, 15.107], [5.262, 5.642, 15.142], [7.866, 5.343, 15.162], [2.457, 2.604, 15.352], [4.753, 2.361, 15.338], [2.282, 4.934, 15.433], [5.102, 0.038, 15.508], [7.388, 7.624, 15.584], [6.211, 3.912, 16.497], [0.91, 1.132, 16.536], [3.61, 6.487, 16.672], [7.747, 5.359, 17.597], [2.408, 2.613, 17.737], [5.05, 7.942, 17.845], [4.89, 2.326, 17.877], [2.106, 5.064, 17.892], [7.464, 7.772, 17.978], [7.279, 2.203, 18.014], [1.915, 7.519, 18.051], [4.549, 4.734, 18.144], [0.75, 3.59, 19.237], [3.354, 1.002, 19.273], [6.071, 6.225, 19.223], [4.879, 2.434, 20.354], [7.526, 7.746, 20.383], [2.2, 5.101, 20.332], [7.263, 2.171, 20.507], [1.94, 7.485, 20.53], [4.626, 4.837, 20.581], [7.055, 4.587, 20.715], [1.647, 1.881, 20.777], [4.365, 7.263, 20.737], [3.134, 3.41, 21.839], [5.87, 0.722, 21.883], [0.51, 6.064, 21.888], [7.332, 2.229, 22.978], [1.993, 7.55, 22.988], [4.649, 4.872, 23.003], [1.757, 1.97, 23.212], [4.387, 7.311, 23.183], [7.062, 4.606, 23.18], [1.476, 4.382, 23.384], [4.16, 1.725, 23.382], [6.777, 6.989, 23.417], [5.603, 3.203, 24.512], [0.252, 0.522, 24.444], [3.023, 5.816, 24.513]]}, "structure_relaxed_in_r2scan": {"lattice_angstrom": [[8.004, 0.0, 0.0], [0.0, 8.004, 0.0], [-2.401, -0.024, 40.654]], "species": ["As", "As", "As", "Ni", "Ni", "Ni", "As", "As", "As", "Ni", "Ni", "Ni", "As", "Ni", "Ni", "As", "As", "As", "Ni", "As", "As", "In", "In", "In", "In", "P", "P", "P", "P", "Ga", "Ga", "Ga", "Ga", "P", "P", "P", "P", "In", "In", "In", "In", "P", "P", "P", "P", "Ga", "Ga", "Ga", "Ga", "P", "P", "P", "P", "In", "In", "In", "In", "P", "P", "P", "P", "Ga", "Ga", "Ga", "Ga", "P", "P", "P", "P", "In", "In", "In", "In", "P", "P", "P", "P", "Ga", "Ga", "Ga", "Ga", "P", "P", "P", "P", "In", "In", "In", "In", "As", "As", "As", "Ni", "Ni", "As", "As", "Ni", "As", "Ni", "Ni", "Ni", "As", "As", "As", "Ni", "Ni", "Ni", "As", "As", "As", "Ni", "Ni", "Ni", "As", "As", "As", "Ni", "Ni", "Ni", "As", "As", "As", "Ni", "Ni", "Ni", "As", "As", "As", "Ni", "Ni", "Ni", "As", "As", "As", "Ni", "Ni", "Ni"], "cartesian_positions_angstrom": [[6.852, 7.375, -15.026], [4.109, 2.003, -14.978], [1.408, 4.628, -14.914], [3.826, 4.496, -14.782], [6.541, 1.774, -14.765], [1.302, 7.007, -14.716], [3.696, 6.895, -14.784], [0.978, 1.49, -14.672], [6.237, 4.128, -14.499], [2.478, 2.929, -13.474], [5.073, 0.31, -13.523], [7.602, 5.724, -13.436], [3.961, 4.396, -12.317], [3.466, 6.702, -12.483], [0.895, 1.458, -12.301], [1.146, 7.175, -12.258], [6.588, 1.594, -12.233], [5.859, 6.566, -12.063], [6.304, 4.017, -12.07], [3.278, 1.084, -12.032], [0.733, 3.834, -11.944], [2.117, 5.639, -10.172], [1.808, 2.122, -9.869], [5.91, 2.531, -9.844], [6.102, 5.533, -9.678], [3.901, 2.064, -8.368], [0.181, 5.976, -8.371], [3.97, 5.969, -8.38], [7.876, 2.006, -8.272], [-0.015, -0.035, -7.042], [0.026, 4.018, -6.995], [3.979, 8.008, -7.092], [3.964, 4.023, -6.992], [5.976, -0.012, -5.745], [5.997, 4.012, -5.716], [1.996, 8.008, -5.736], [1.996, 4.001, -5.674], [6.003, 6.003, -4.164], [6.003, 2.001, -4.164], [2.001, 6.003, -4.164], [2.001, 2.001, -4.164], [8.004, 6.003, -2.616], [0.0, 2.001, -2.616], [4.002, 6.003, -2.616], [4.002, 2.001, -2.616], [0.0, 0.0, -1.308], [0.0, 4.002, -1.308], [4.002, 8.004, -1.308], [4.002, 4.002, -1.308], [6.003, 0.0, 0.0], [6.003, 4.002, 0.0], [2.001, 8.004, 0.0], [2.001, 4.002, 0.0], [6.003, 6.003, 1.549], [6.003, 2.001, 1.549], [2.001, 6.003, 1.549], [2.001, 2.001, 1.549], [8.004, 6.003, 3.098], [0.0, 2.001, 3.098], [4.002, 6.003, 3.098], [4.002, 2.001, 3.098], [0.0, 0.0, 4.406], [0.0, 4.002, 4.406], [4.002, 8.004, 4.406], [4.002, 4.002, 4.406], [5.998, 0.009, 5.711], [5.996, 4.007, 5.721], [2.006, 7.988, 5.71], [2.007, 4.004, 5.722], [2.019, 1.985, 7.247], [6.0, 6.018, 7.261], [5.975, 2.002, 7.27], [2.006, 6.002, 7.285], [0.005, 1.989, 8.761], [7.993, 6.007, 8.811], [4.016, 6.022, 8.84], [3.984, 1.985, 8.851], [0.003, 3.967, 10.072], [7.987, 0.027, 10.096], [4.003, 4.012, 10.13], [3.988, 7.996, 10.201], [6.023, 3.854, 11.395], [1.987, 4.134, 11.393], [1.934, 0.032, 11.486], [6.034, 7.981, 11.49], [6.49, 5.862, 12.82], [1.959, 2.142, 12.923], [1.486, 6.067, 13.069], [6.274, 1.936, 13.121], [0.098, 2.9, 14.988], [2.776, 0.239, 15.127], [5.283, 5.684, 15.154], [7.895, 5.345, 15.177], [2.495, 2.657, 15.367], [4.779, 2.371, 15.327], [2.319, 4.989, 15.383], [5.148, 0.067, 15.563], [7.445, 7.653, 15.52], [6.202, 3.951, 16.501], [0.952, 1.132, 16.537], [3.611, 6.515, 16.695], [7.754, 5.349, 17.609], [2.4, 2.612, 17.768], [5.049, 7.944, 17.87], [4.895, 2.328, 17.864], [2.104, 5.064, 17.862], [7.459, 7.772, 17.951], [7.283, 2.198, 18.022], [1.908, 7.516, 18.07], [4.541, 4.726, 18.144], [0.738, 3.608, 19.222], [3.374, 0.997, 19.274], [6.081, 6.205, 19.21], [4.877, 2.424, 20.376], [7.497, 7.721, 20.401], [2.193, 5.096, 20.351], [7.265, 2.159, 20.502], [1.912, 7.487, 20.518], [4.638, 4.821, 20.6], [7.067, 4.592, 20.718], [1.655, 1.889, 20.764], [4.352, 7.245, 20.75], [3.121, 3.398, 21.858], [5.839, 0.718, 21.876], [0.508, 6.052, 21.91], [7.302, 2.2, 23.003], [1.984, 7.537, 22.992], [4.628, 4.837, 23.033], [1.738, 1.951, 23.24], [4.371, 7.285, 23.199], [7.05, 4.582, 23.199], [1.464, 4.364, 23.406], [4.144, 1.722, 23.367], [6.766, 6.973, 23.418], [5.589, 3.162, 24.548], [0.212, 0.498, 24.47], [2.997, 5.784, 24.542]]}}], "notes_on_the_results": {"notes": ["the search could add or remove atoms at the chemical potentials given, as if from a reservoir, and the interface energy includes what that gained; had the two crystals been their only source, with pure elements left over or the alloy's proportions shifted, the same cells would give 1.08 J/m², or less if those elements reacted in turn", "along (001) this ordered alloy is a stack of pure planes, and the search tried only three of each face's four endings, so which parent compound's layer meets the contact, and a surplus of up to a plane, may come from that limit or from only a slight preference"]}, "run_times": ["structure search with the learned potential PET-MAD (137 atoms): 1,208 s on 16 vCPUs (AMD EPYC).", "r²SCAN relaxation in our DFT code (137 atoms): 280 s on 16 vCPUs (Intel Xeon).", "r²SCAN single point in our DFT code (137 atoms): 3,175 s on 16 vCPUs (Intel Xeon)."]}